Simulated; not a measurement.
{"property": "adsorption energy", "adsorbate": "RuO4", "adsorbate_name": "ruthenium tetroxide", "adsorbate_formula": "O4Ru", "surface": "Ir(111), with a quarter layer of O in fcc hollows (2×2)", "series": ["Adsorption of compounds of Ru on Ir(111), with a quarter layer of O in fcc hollows (2×2), changing the ligands", "Adsorption of RuO4 on metals with adsorbed O, changing the metal, with its usual cover of O"], "definition": "The energy of the slab with one adsorbate, less those of the relaxed clean slab and the free adsorbate, so that a negative one means binding. It has no zero-point, thermal or spin–orbit term.", "method": "Plane-wave PAW DFT, with a dipole correction and Gaussian smearing of 0.2 eV, extrapolated to none. r²SCAN+rVV10 relaxed the slabs at a cutoff of 570 eV with a shifted 2×2 mesh, and their energies are single points with a shifted 3×3 mesh. rev-vdW-DF2 and vdW-DF2 each relaxed the lowest structure and its references again, with no search of its own (so a looser form may be lower in it) and with the slab scaled to its own lattice, at 510 eV (570 for vdW-DF2). The free adsorbate is in a box, at Γ with 0.01 eV of smearing. The DFT code's cutoffs are the middle of a smooth edge, and its single points have its search for lower electronic states. The slab's runs have no spin, and that with the adsorbate was tested for a magnetic state.", "slab": "The slab was cut from the bulk crystal, with 4 atomic layers. The lowest 2 are held at the bulk's places. Its cell has 64 Ir and 4 O, and one adsorbate on one side, which is 0.98 per nm².", "search": "The learned potential PET-MAD with D3 and another learned potential proposed poses from 208 starts and 48 further moves. DFT took a few steps in 10 trials, and went on to relax 2. The search was for the whole molecule, and didn't look for its reactions, whose products may lie much lower. Starts were put in contact, so a barrier may lie between the gas and a structure here.", "known_errors": "This sort of face wasn't checked against measurements. On others r²SCAN+rVV10 mostly bound small adsorbates too strongly, with mean errors of 23% for atoms, radicals and CO on bare metals, 31% for other molecules there and 41% on bare conducting compounds. Against the RPA on its own structures, on Cu, Ru, Mo and TiN, r²SCAN+rVV10 bound molecules more strongly by 0.42 eV on average (44%, in 38 cases), and atoms and radicals by 0.45 eV (12%, in 17). rev-vdW-DF2 did so by 21% and 13%. In 70 random cases, two searches that were at least as thorough as this one differed by over 0.05 eV in five (by up to 1.2 eV, or about 50%), and in a sixth only one of them found a minimum with the molecule whole. So a lower structure is missed in a few per cent or more. In 25 cases, 1.3 to 2 times the area moved the energy by 0.02 eV on average (1%), and 0.19 at most. On ten metallic faces two more held layers moved CO's and O's energies by 0.06 eV on average (2%), and by 0.13 at most. ", "adsorption_energy_eV": {"r²SCAN+rVV10": -2.5, "rev-vdW-DF2": -2.0, "vdW-DF2": -1.42}, "agreement": "The 3 functionals agree on the sign. They span 1.08 eV, or 43% of r²SCAN+rVV10's value.", "in_r²SCAN+rVV10": {"geometry": {"about": "A bond here is a distance within 0.4 Å of the sum of two covalent radii, or 0.3 Å with H.", "binding": "3 of its O are each bonded to 1 Ir of the surface. Within the slab 2 Ir–O bonds opened and 2 Ir–O bonds formed.", "bonds_to_the_surface": {"adsorbate O (which had bonds to 1 Ru) to surface Ir": {"ang": [1.96], "bond_index_ICOBI": [0.52]}, "adsorbate O (which had bonds to 1 Ru) to surface Ir (which had 1 O among its neighbours)": {"ang": [2.01, 2.02], "bond_index_ICOBI": [0.45, 0.45]}}, "height_of_its_lowest_O_over_the_outermost_O_ang": 0.74, "its_most_changed_bonds_free_and_adsorbed_ang": {"Ru–O": [[1.682, 1.837], [1.682, 1.829], [1.682, 1.806], [1.682, 1.672]]}, "largest_move_in_the_slab_but_for_H_ang": {"O": 2.64}, "shortest_distance_to_its_periodic_images_ang": 7.88}, "parts_of_the_energy_eV": {"straining_the_slab": 0.46, "straining_the_adsorbate": 1.54, "joining_the_two_in_those_shapes": -4.5}, "rVV10's_term_within_the_whole_eV": -0.56, "bader_charges_e": {"net_on_the_adsorbate's_atoms": -0.98, "at_its_closest_bonds_before_and_after": {"surface Ir": [-0.06, 0.27], "adsorbate O (which had bonds to 1 Ru)": [-0.61, -0.8], "surface Ir (which had 1 O among its neighbours)": [0.23, 0.24]}}, "dipole_of_the_free_adsorbate_debye": 0.0, "work_function_clean_and_covered_eV": [5.76, 6.1], "d_band_centre_of_the_clean_site_from_the_fermi_level_eV": {"Ir": -2.27}, "vibrations": {"about": "Harmonic and unscaled. The slab is fixed. Modes against the surface are rough, and those under 100 cm⁻¹ aren't listed.", "free_per_cm": [987, 986, 986, 966, 363, 363, 363, 336, 336], "adsorbed_per_cm": [958, 685, 640, 624, 481, 465, 447, 288, 249, 180, 144, 136, 123], "change_of_zero_point_energy_on_adsorption_eV": -0.01}, "other_relaxed_structures": [{"binding": "2 of its O are each bonded to 1 Ir of the surface. Within the slab 2 Ir–O bonds opened and 2 Ir–O bonds formed.", "closest_bonds": ["adsorbate O (which had bonds to 1 Ru) to surface Ir, 1.99 Å", "adsorbate O (which had bonds to 1 Ru) to surface Ir (which had 1 O among its neighbours), 2.01 Å"], "energy_from_the_same_zero_eV": -2.13}], "structure": {"about": "In Å, from the slab's nearest atom, with z along the outward normal.", "cell_ang": [[10.844, 0.0, 0.0], [-5.422, 9.391, 0.0], [0.0, 0.0, 25.0]], "adsorbate": ["Ru -0.15 1.71 2.71", "O 0.05 0.05 1.95", "O 0.96 2.97 1.98", "O -1.67 2.31 1.95", "O -0.02 1.63 4.37"], "nearest_atoms_of_the_slab": ["Ir 0.00 0.00 0.00", "Ir -1.41 2.33 -0.04", "Ir 1.31 2.44 0.07", "O 2.81 1.46 1.11", "Ir -0.02 4.67 -0.05", "Ir -4.09 2.38 -0.12", "Ir 2.73 4.70 -0.10", "Ir -2.71 -0.02 -0.09", "O 0.04 -3.15 1.23", "Ir -2.72 4.66 -0.11", "Ir 2.76 -0.15 -0.04", "Ir 1.41 -2.36 -0.03", "Ir -1.34 -2.38 -0.05", "O -0.06 6.24 1.22", "Ir 4.16 2.38 -0.04", "O -4.04 -0.73 1.28"]}}, "as_the_other_functionals_relaxed_it": {"rev-vdW-DF2": {"lattice_longer_by_percent": 0.6, "bond_from_its_O_to_Ir_ang": 1.97}, "vdW-DF2": {"lattice_longer_by_percent": 4.0, "bond_from_its_O_to_Ir_ang": 2.01}}, "orbital_levels_from_the_vacuum_eV": {"about": "An empty level within 1.2 eV of the vacuum is left out.", "r²SCAN+rVV10": {"free_adsorbate": {"highest_filled": -9.23, "lowest_empty": -5.73}}}, "runs_below": "They are those on the slab with its adsorbate, and any that ran out of memory. The references' had like inputs, and are left out with their warnings. The first steps were stopped after six on purpose, which the DFT code can call a failure.", "run_times": ["relaxations with a learned potential, and not DFT (73 atoms): 29 s on one shared H100.", "search for poses with the learned potential PET-MAD-S 1.6.0 and D3 (73 atoms): 1,096 s on 16 vCPUs (AMD EPYC).", "r²SCAN+rVV10 first steps from several poses in the DFT code, 3 runs (73 atoms): 497 to 1,486 s each on 8 vCPUs (Intel Xeon).", "r²SCAN+rVV10 forces at displaced structures, for vibrations, in the DFT code (73 atoms): 2,076 s on 8 vCPUs (AMD EPYC).", "r²SCAN+rVV10 single point (73 atoms): 3,339 s on 16 vCPUs (Intel Xeon).", "r²SCAN+rVV10 single point (73 atoms): 422 s on 8 vCPUs (AMD EPYC).", "rev-vdW-DF2 relaxation (73 atoms): 97 s on 8 vCPUs (AMD EPYC).", "rev-vdW-DF2 single point (73 atoms): 187 s on 8 vCPUs (Intel Xeon).", "vdW-DF2 relaxation (73 atoms): 418 s on 8 vCPUs (Intel Xeon).", "vdW-DF2 single point (73 atoms): 144 s on 8 vCPUs (AMD EPYC)."]}